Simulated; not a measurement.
{"formula": "Ba2Gd(CO3)2F3", "space_group": "Pbcn", "property": "orbital make-up of the electronic states", "method": {"name": "r²SCAN, with Löwdin's projections of the states", "program": "our DFT code", "known_error": "In our tests on 61 crystals, our DFT code and VASP agreed within 0.05 eV on a centre and 1 point on a share nine times in ten, but another choice of orbitals often changes a share by 10 to 60% of itself, and typically moves a centre by 0.1 eV, or by 0.3 for an early metal's d and 0.7 for a metal's p."}, "notes": ["Our DFT code projects the states on free atoms' orbitals, made orthogonal by Löwdin's method, and our own script averages over energy, so counts and shares are approximate.", "A shell's centre is the mean energy of the middle 80% of its filled states, over all its element's atoms, and its marks are the means around their 10% and 90% points. Its count includes its share of the bonds, so a formally empty shell has one too.", "What a shell has below the lowest energy that is counted, as in the 2s bands of N, O and F, is left out, so its count can be short.", "r²SCAN puts Gd's filled 4f states about 3 eV too high, and its empty ones too low.", "Energies are from the valence-band top, and states are counted down to −12 eV, or −17 for Ba 5p. A shell may have gaps between its marks, so its centre is a mean and needn't be a level. Weight in a distant band can pull a mark far out, and the centre too.", "The shares of the highest filled and the lowest empty state are means over any states that are degenerate with them. Those within 0.3 eV can differ, since a flatter band nearby can outweigh that state.", "The rest of the states lies in shells that aren't named, such as most elements' outer s, or in no orbital, as between the atoms. Most metals' empty p shells aren't projected on, so their neighbours' counts and shares take in part of that weight.", "The empty d shell of Ba is projected on for the shares, and not for the counts.", "The d shells of Ba and Gd are wide enough to take in part of the neighbours' states, so their weight in the filled states can be too high.", "These states are calculated without spin–orbit coupling, which would split Ba 5p and Gd 4f.", "The remaining notes are on the crystal's structure and ground state.", "The gap in r²SCAN is typically 20 to 30% too narrow, by our tests.", "r²SCAN can choose the wrong magnetic order, or give one to a crystal that really has none."], "caution": "The crystal's structure or ground state is in some doubt; see the notes after the results.", "values": {"filled_shells": {"Ba 5p": {"electrons_per_atom": 5.9, "centre_eV": -10.27, "lower_mark_eV": -10.5, "upper_mark_eV": -8.6}, "Gd 5d": {"electrons_per_atom": 1.1, "centre_eV": -3.51, "lower_mark_eV": -7.0, "upper_mark_eV": -1.0}, "Gd 4f": {"electrons_per_atom": 7.1, "centre_eV": -2.29, "lower_mark_eV": -2.8, "upper_mark_eV": -1.8}, "C 2p": {"electrons_per_atom": 1.4, "centre_eV": -5.64, "lower_mark_eV": -6.2, "upper_mark_eV": -4.9}, "O 2p": {"electrons_per_atom": 4.8, "centre_eV": -2.85, "lower_mark_eV": -6.7, "upper_mark_eV": -0.5}, "F 2p": {"electrons_per_atom": 5.7, "centre_eV": -2.92, "lower_mark_eV": -3.5, "upper_mark_eV": -2.1}}, "shares_within_0.3_eV_of_the_valence_band_top_percent": {"O 2p": 93, "Gd 5d": 2, "Gd 4f": 2, "F 2p": 1, "Ba 5d": 1, "the rest": 1}, "shares_within_0.3_eV_of_the_conduction_band_bottom_percent": {"Gd 4f": 98, "Gd 5d": 1, "the rest": 1}, "shares_of_the_highest_filled_state_percent": {"O 2p": 93, "Gd 4f": 2, "Gd 5d": 2, "F 2p": 1, "Ba 5d": 1, "the rest": 1}, "shares_of_the_lowest_empty_state_percent": {"Gd 4f": 97, "Ba 5d": 1, "the rest": 1}, "other_spins_edge_below_the_valence_band_top_eV": 0.07, "other_spins_edge_above_the_conduction_band_bottom_eV": 1.19, "top_and_bottom_have_opposite_spins": true}, "structure": {"cell": {"a": 9.521, "b": 6.97, "c": 11.871}, "sites": [["Ba", "8d", 0.1201, 0.2393, 0.0712], ["Gd", "4c", 0, 0.7734, 0.25], ["C", "8d", 0.1944, 0.4791, 0.3219], ["O", "8d", 0.0888, 0.4803, 0.8861], ["O", "8d", 0.1897, 0.4585, 0.7191], ["O", "8d", 0.2025, 0.1181, 0.8583], ["F", "4c", 0, 0.1059, 0.25], ["F", "8d", 0.0956, 0.1493, 0.5756]], "relaxed_in": "r²SCAN", "starting_structure": "a measured one from the Crystallography Open Database"}, "ground_state": {"method": "r²SCAN", "program": "our DFT code", "energy_above_hull_meV_per_atom": 0, "magnetic_order": "ferromagnetic", "kind_of_order_is_decided_in_this_method": false}, "notes_on_the_results": {"notes": ["The highest energy at which Ba 5p holds most of the states is −10.02 eV, and the next band begins 2.15 eV above that.", "The remaining notes are on the crystal's structure and ground state.", "The magnetic order is undecided, since the lowest states are too close to rank with confidence."]}, "run_times": {"this_property": ["Our DFT code, r²SCAN single point with density of states, 2 runs (56 atoms, 36 k-points, 240-point k-mesh for the density of states, spin-polarised): 7.3 to 9.8 min each on 16 vCPUs (AMD EPYC).", "Of these, the runs added for the analysis of the shells (methods run: r²SCAN) used 2.6 vCPU-hours.", "Of these, the runs added for the analysis of the band edges (methods run: r²SCAN) used 1.9 vCPU-hours.", "A calculation may also rest on runs that weren't added for it."]}}